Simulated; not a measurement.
{"formula": "CdGaBrCl4", "space_group": "C2/m", "property": "electric field gradients and quadrupole couplings", "method": {"name": "r²SCAN+rVV10", "program": "dft", "known_error": "In our tests on 74 crystals, 83 quadrupole couplings of various elements lay typically 10% from the measured ones, and within 25% four times in five, though small ones can be far off."}, "notes": ["The gradients are for atoms at rest. Vzz is the tensor's principal value of largest size. A coupling is the size of eQVzz/h, for the isotope's tabulated quadrupole moment Q (Stone, IAEA, INDC(NDS)-0833, 2021). A site's number counts its element's sites in the structure's order.", "The remaining notes are on the crystal's structure and ground state.", "The gap of a halide in r²SCAN+rVV10 is typically 25 to 35% too narrow, by our tests."], "caution": "Some of these results are doubtful; see the notes after them.", "structure": {"cell": {"a": 14.489, "b": 7.182, "c": 9.155, "beta": 94.97}, "sites": [["Cd", "4i", 0.1052, 0, 0.0966], ["Ga", "4i", 0.3615, 0, 0.7192], ["Br", "4i", 0.0597, 0, 0.8131], ["Cl", "4i", 0.3287, 0, 0.4892], ["Cl", "4i", 0.5027, 0, 0.8051], ["Cl", "8j", 0.2138, 0.2606, 0.1812]], "relaxed_in": "r²SCAN+rVV10", "starting_structure": "a calculated one from the Alexandria database"}, "values": {"sites": {"Cd": {"Vzz_1e21_V_per_m2": 3.98, "asymmetry": 0.99}, "Ga": {"Vzz_1e21_V_per_m2": -8.84, "asymmetry": 0.64, "isotope": "69Ga", "quadrupole_coupling_size_MHz": 36.6, "highest_NQR_line_MHz": 19.5}, "Br": {"Vzz_1e21_V_per_m2": -30.5, "asymmetry": 0.06, "isotope": "79Br", "quadrupole_coupling_size_MHz": 228, "highest_NQR_line_MHz": 114}, "Cl1": {"Vzz_1e21_V_per_m2": 20.6, "asymmetry": 0.03, "Vzz_axis": "towards a neighbouring Ga", "isotope": "35Cl", "quadrupole_coupling_size_MHz": 40.7, "highest_NQR_line_MHz": 20.4}, "Cl2": {"Vzz_1e21_V_per_m2": 20.2, "asymmetry": 0.09, "Vzz_axis": "towards a neighbouring Ga", "isotope": "35Cl", "quadrupole_coupling_size_MHz": 39.9, "highest_NQR_line_MHz": 20.0}, "Cl3": {"Vzz_1e21_V_per_m2": 13.5, "asymmetry": 0.96, "Vzz_axis": "at 20° to its shortest bond (to Ga)", "isotope": "35Cl", "quadrupole_coupling_size_MHz": 26.7, "highest_NQR_line_MHz": 15.3}}}, "ground_state": {"method": "r²SCAN+rVV10", "program": "dft", "energy_above_hull_meV_per_atom": 94, "magnetic_order": "none"}, "notes_on_the_results": {"notes": ["By Löwdin's projections, Cl1's p orbital along the axis of Vzz holds 1.59 electrons, and the two across it 1.91 each on average; Cl2's p orbital along the axis of Vzz holds 1.60 electrons, and the two across it 1.91 each on average; Cl3's p orbital along the axis of Vzz holds 1.68 electrons, and the two across it 1.90 each on average. These counts move charge from anions to cations, so they compare only between sites with like neighbours, and to about 0.03 electron. In our tests such counts followed large changes of a gradient, but not always those of about 10%.", "Where the asymmetry is near 1, Vzz's sign and axis say little."]}, "run_times": {"this_property": ["r²SCAN+rVV10 single point with electric field gradients (14 atoms, 96 k-points): 16 s on 16 vCPUs (Intel Xeon).", "r²SCAN+rVV10 single point (14 atoms, 96 k-points): 23 s on 16 vCPUs (Intel Xeon).", "Together these used 10 vCPU-minutes."]}}